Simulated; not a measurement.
{"formula": "Cu2MgAlS4", "space_group": "I-42m", "property": "band gap", "method": {"name": "HSE06, without phonons or spin–orbit coupling", "program": "dft", "known_error": "In our tests HSE06 and r²SCAN disagreed on which magnets are half-metals, as on Co₂MnSi and Co₂FeSi, and we have no test of one spin's gap against measurement."}, "notes": ["HSE06 exaggerates a metal's splitting of the spins, and can make a half-metal of one that really has no such gap, or no moments.", "The calculation keeps the crystal's symmetry, so it could miss a gap that needs orbitals or charges to order, or atoms to pair."], "caution": "The crystal's structure or ground state is in some doubt; see the notes after the results.", "structure": {"cell": {"a": 5.362, "c": 10.728}, "sites": [["Cu", "4d", 0, 0.5, 0.25], ["Mg", "2a", 0, 0, 0], ["Al", "2b", 0, 0, 0.5], ["S", "8i", 0.2361, 0.2361, 0.3713]], "relaxed_in": "r²SCAN", "starting_structure": "a calculated one from the Alexandria database"}, "values": {"band_gap_eV": 0.0, "gap_of_one_spin_eV": 3.7}, "ground_state": {"method": "r²SCAN", "program": "dft", "energy_above_hull_meV_per_atom": 40, "band_gap_eV": 0.0, "magnetic_order": "ferromagnetic", "kind_of_order_is_decided_in_this_method": false}, "notes_on_the_results": {"notes": ["It is a half-metal in HSE06: the majority spin has a gap of 3.70 eV, with the Fermi level about 0.3 eV above the gap's lower edge.", "In r²SCAN it isn't a half-metal.", "The remaining notes are on the crystal's structure and ground state.", "The magnetic order is undecided, since the lowest states are too close to rank with confidence. DFT often gives a metal weak moments that the real one lacks, so this one's may not be real."]}, "run_times": {"this_property": ["HSE06 single point with band energies (8 atoms, 5×5×5 k-mesh, bands at 7 k-points, spin-polarised): 51 s on 16 vCPUs (AMD EPYC).", "PBEsol+U single point (8 atoms, 16 k-points, spin-polarised): 5 s on 4 vCPUs (AMD EPYC).", "HSE06 single point (8 atoms, 5×5×5 k-mesh, spin-polarised): 49 s on 16 vCPUs (AMD EPYC).", "Together these used 27 vCPU-minutes."]}}